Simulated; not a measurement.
{"formula": "YMo2SbO9", "space_group": "C2/c", "property": "point defect", "of": {"defect": "Tb on Y's site", "site": ["Y", "4e", 0, 0.1258, 0.25]}, "method": {"name": "r²SCAN supercell at one k-point, searched from several starting structures in PBEsol, corrected for its size, and set against HSE06's band edges, with the 4f electrons of Tb held in the core, as many as Tb³⁺ has", "program": "VASP 6.6.1, with our DFT code for the band edges and the permittivity, and pydefect 0.10.1 for the correction", "known_error": "This sort of defect wasn't checked systematically, but donors' levels deeper than 0.1 eV were 0.4 eV from measured ones on average, and anion vacancies' 0.6 eV; any level at which the 4f shell of Tb gains or loses an electron is missing, and so is any charge that needs one; formation energies were 0.5 eV off for Schottky and Frenkel pairs, nearly all in halides, and a like calculation of neutral oxygen vacancies was 0.8 eV off."}, "notes": ["The competing phases have Tb only as trivalent, so a real phase with another valence could raise the defect's least cost.", "The 4f electrons of Tb are held in the core, so any band edge, level or trapping that they would bring is left out.", "O₂ is taken as no richer than at 1000 K and 1 bar, and all else is at 0 K.", "An electron that might trap itself beside it wasn't sought. Only the nearest neighbours are listed, so longer bonds may be left out. In such a compound of Mo, HSE06's gap may be too wide as well as too narrow, and the levels' depths err with it. The edges' error also passes into the formation energies of charged states, and of those with a shallow or localised carrier.", "The remaining notes are on the crystal's structure and ground state.", "In a wide-gap oxide of Ti, V, Nb, Ta, Mo or W, the gap in r²SCAN is typically 0 to 15% below the measured edge of absorption, by our tests."], "caution": "Some of these results are doubtful; see the notes after them.", "values": {"host_band_gap_eV": 4.23, "stable_charges": [0], "transition_levels": [], "formation_energy_with_fermi_level_at_valence_band_top_eV": {"0": 0.04}, "formation_energy_with_fermi_level_in_mid_gap_eV": 0.04, "growth_for_these_energies": {"favours_the_defect": "most", "chemical_potentials_from_elements_at_0_K_eV": {"Tb": -8.33, "Y": -8.22}, "in_equilibrium_with": ["solid TbMo₂SbO₉ from the Materials Project"]}}, "structure": {"cell": {"a": 12.914, "b": 14.119, "c": 10.712, "beta": 123.86}, "sites": [["Y", "4e", 0, 0.1258, 0.25], ["Y", "4e", 0, 0.6714, 0.25], ["Mo", "8f", 0.1533, 0.1067, 0.0267], ["Mo", "8f", 0.2464, 0.1879, 0.6957], ["Sb", "8f", 0.135, 0.4822, 0.5343], ["O", "8f", 0.0182, 0.4416, 0.6011], ["O", "8f", 0.0806, 0.0147, 0.899], ["O", "8f", 0.0831, 0.2141, 0.9341], ["O", "8f", 0.1176, 0.263, 0.2729], ["O", "8f", 0.1343, 0.0883, 0.176], ["O", "8f", 0.1402, 0.1648, 0.5046], ["O", "8f", 0.1791, 0.269, 0.7549], ["O", "8f", 0.1876, 0.4085, 0.9231], ["O", "8f", 0.2133, 0.4232, 0.2013]], "relaxed_in": "r²SCAN", "starting_structure": "a calculated one from the Materials Project"}, "ground_state": {"method": "r²SCAN", "program": "our DFT code", "energy_above_hull_meV_per_atom": 0, "magnetic_order": "none"}, "notes_on_the_results": {"notes": ["Charges from +2 to −2 were calculated, in a supercell of 52 atoms whose images lie 9.6 Å apart. There, at one mean-value k-point, away from Γ, VASP relaxed 17 defect structures with PBEsol, and then, with r²SCAN, the best at each charge that the defect held. A relaxation stops, often at its first step in the second functional, once it is predicted to gain under 4 meV more in the first or 8 meV in the second, and that gain is counted. One that runs out of steps may have up to 50 meV left. The size correction (after Kumagai and Oba) uses a static permittivity of 9.2 to 13.6 by axis. Of two sites it is on the one that is lowest at a charge of 0, by 0.02 eV in PBEsol. Its other charges were started only there, and on another site its levels may differ.", "Aligned by the mean electrostatic potential, HSE06's valence-band top lies 0.44 eV below r²SCAN's, and its conduction-band bottom 0.36 eV above r²SCAN's, whose gap is 3.43 eV with the supercell's settings. These values leave out spin–orbit coupling, which hardly changes the ground state's gap. Unless it is said below, a deep level stays put while those edges move, so its depth changes by that edge's shift.", "At a charge of 0, it has 8 O at 2.34 to 2.39 Å, where Y had 8 O at 2.33 to 2.39 Å. At a charge of +1 the defect has the localised hole. 31% of its orbital is on one Sb, with 39% in all on three O nearby. The Sb's 4 bonds to O, of 2.00 to 2.27 Å, shorten by between 0.04 and 0.19 Å. The Sb moves 0.19 Å relative to those neighbours.", "The following capture's numbers are only for information, and aren't settled, since the energy of one of its two charges isn't. At a charge of +1 the defect can capture an electron from the conduction-band bottom, which frees 3.46 eV. The atoms then move, by 3.5 amu^½ Å in mass-weighted distance, and give 0.88 eV to phonons, so the emission peaks at 2.58 eV. Of that relaxation, 0.30 eV is the correction for the cell's size, mostly for the ions' polarisation beyond it. The motion and its forces are only those within the cell. By the forces that set off that motion, the phonons' mean energy is 64 meV, and so the Huang–Rhys factor is 14. That makes the band 0.56 eV wide at half its height in the cold, and 0.61 eV at 300 K. The two states' parabolas cross 1.9 eV up, which is the classical barrier to capture without light. Any error in HSE06's gap passes into these energies.", "A hole traps itself beside it by 0.77 eV, and in the perfect crystal by 0.73 eV, so the defect hardly binds it, and the energy and levels at a charge of +1 aren't counted.", "These numbers aren't settled, and are only for information. With the Fermi level at the valence-band top, the formation energy came out at 0.49 eV at a charge of +2 and −0.73 eV at +1. A localised carrier's energy is from an orbital of the distorted cell without it, and moves with its band edge from r²SCAN to HSE06. Counted from the valence-band top, the runs put the level (+1/0) at 0.77 eV."]}, "run_times": {"this_property": ["Our DFT code, r²SCAN single point (52 atoms, 18 k-points): 14 s on 16 vCPUs (AMD EPYC).", "Our DFT code, HSE06 single point with band energies (52 atoms, 8 k-points, bands at 2 k-points): 4.5 min on 32 vCPUs (AMD EPYC).", "Our DFT code, r²SCAN single point with band energies (52 atoms, 3×3×3 k-mesh, bands at 4 k-points): 19 s on 16 vCPUs (AMD EPYC).", "Our DFT code, r²SCAN DFPT Γ-point phonons, permittivity and Born charges with their ground state (52 atoms, 18 k-points, further k-points of its own for the field's response): 5.3 min on 16 vCPUs (AMD EPYC).", "pydefect, finite-size charge corrections, 18 runs: 2 to 3 s each on 4 vCPUs (Intel Xeon), summing to 37 s.", "Its runs, timed or not, include those on the perfect crystal, and any on an element, but not those behind its hull of competing phases."]}}